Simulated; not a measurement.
{"formula": "Am6HfO12", "space_group": "R-3", "property": "orbital make-up of the electronic states", "method": {"name": "r²SCAN, with Löwdin's projections of the states", "program": "our DFT code", "known_error": "In our tests on 61 crystals, our DFT code and VASP agreed within 0.05 eV on a centre and 1 point on a share nine times in ten, but another choice of orbitals often changes a share by 10 to 60% of itself, and typically moves a centre by 0.1 eV, or by 0.3 for an early metal's d and 0.7 for a metal's p."}, "notes": ["Our DFT code projects the states on free atoms' orbitals, made orthogonal by Löwdin's method, and our own script averages over energy, so counts and shares are approximate.", "A shell's centre is the mean energy of the middle 80% of its filled states, over all its element's atoms, and its marks are the means around their 10% and 90% points. Its count includes its share of the bonds, so a formally empty shell has one too.", "What a shell has below the lowest energy that is counted, as in the 2s bands of N, O and F, is left out, so its count can be short.", "Energies are from the Fermi level, and states are counted down to −12 eV. A shell may have gaps between its marks, so its centre is a mean and needn't be a level. Weight in a distant band can pull a mark far out, and the centre too.", "In reality the 5f states of Am are much changed by spin–orbit coupling and by correlation, which are left out, so their figures are only a rough guide.", "Densities of states are of both spins, and are converged to about 5%, except beside narrow peaks and in dips. Those at the Fermi level are averaged over about 0.1 eV, so beside a steep edge they take in its tail.", "The rest of the states lies in shells that aren't named, such as most elements' outer s, or in no orbital, as between the atoms. Most metals' empty p shells aren't projected on, so their neighbours' counts and shares take in part of that weight.", "The d shell of Am is wide enough to take in part of the neighbours' states, so its weight in the filled states and at the Fermi level can be too high.", "These states are calculated without spin–orbit coupling, which would split Hf 5d.", "The remaining notes are on the crystal's structure and ground state.", "Nearly all the compounds of Am from which the hull is built are copies of like elements' compounds, so a missing competing phase is likelier than usual.", "A partly filled 5f shell has several states in r²SCAN, and a calculation can end in one that is up to 0.1 eV per atom above the lowest, with another gap and another ranking of the magnetic orders. In our tests against measurement, r²SCAN bound trivalent americium too weakly, by about 0.8 eV for each Am atom, and tetravalent by 0.4. So it can make americium divalent where it really isn't.", "r²SCAN can give a metal moments that are too large, or that the real one lacks, and can choose the wrong order."], "caution": "The crystal's structure or ground state is in some doubt; see the notes after the results.", "values": {"filled_shells": {"Am 6d": {"electrons_per_atom": 1.2, "centre_eV": -4.53, "lower_mark_eV": -5.5, "upper_mark_eV": -2.7}, "Am 5f": {"electrons_per_atom": 6.1, "centre_eV": -1.15, "lower_mark_eV": -3.2, "upper_mark_eV": -0.4}, "Hf 5d": {"electrons_per_atom": 1.7, "centre_eV": -4.73, "lower_mark_eV": -5.5, "upper_mark_eV": -3.3}, "O 2p": {"electrons_per_atom": 4.7, "centre_eV": -3.94, "lower_mark_eV": -5.3, "upper_mark_eV": -2.6}}, "states_at_the_fermi_level_per_eV_per_atom": 0.55, "mean_states_per_eV_per_atom_in_ranges_from_the_fermi_level": {"−1.5 to 0 eV": 1.15, "−0.3 to 0 eV": 0.57, "0 to 0.3 eV": 0.34, "0 to 1.5 eV": 0.28}, "shares_at_the_fermi_level_percent": {"Am 5f": 79, "O 2p": 16, "Am 6d": 2, "the rest": 2}, "states_at_the_fermi_level_per_eV_per_atom_of_its_element": {"Am 6d": 0.039, "Am 5f": 1.38, "Hf 5d": 0.026, "O 2p": 0.14}}, "structure": {"cell": {"a": 10.019, "c": 9.548}, "sites": [["Am", "18f", 0.0491, 0.2574, 0.6557], ["Hf", "3a", 0, 0, 0], ["O", "18f", 0.0336, 0.2247, 0.4012], ["O", "18f", 0.0403, 0.1992, 0.8916]], "relaxed_in": "r²SCAN", "starting_structure": "a guess, made by putting other elements into another crystal's structure, with its cell estimated from like compounds, by learned potentials and a fit to DFT's volumes"}, "ground_state": {"method": "r²SCAN", "program": "our DFT code", "energy_above_hull_meV_per_atom": 0, "magnetic_order": "ferromagnetic"}, "notes_on_the_results": {"notes": ["Within 1.5 eV of the Fermi level the density of states, per eV and atom and averaged over about 0.1 eV, is highest (2.34) at −0.85 eV. It stays above half of that from −1.08 to −0.63 eV. Within 1.5 eV of the Fermi level it is lowest (0.000) at the upper end of that range.", "The remaining notes are on the crystal's structure and ground state.", "The ground state's moments on americium are the spins alone, without the orbital moments that spin–orbit coupling brings. The real moments on americium, and their order, may be quite different, or they may vanish.", "r²SCAN puts the filled 5f levels of americium too high and the empty ones too low, which can close a gap, and then makes its magnetic order unreliable. Such salts are usually insulators, so the real crystal may well have a gap."]}, "run_times": {"this_property": ["Our DFT code, r²SCAN single point with density of states (19 atoms, 6×6×6 k-mesh, 10×10×10 k-mesh for the density of states, spin-polarised): 76 s on 16 vCPUs (AMD EPYC)."]}}